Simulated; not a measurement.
{"formula": "EuIF", "space_group": "P4/nmm", "property": "magnetic ground state among collinear orders", "method": {"name": "r²SCAN+rVV10", "program": "dft", "known_error": "On compounds whose moments are Eu's in our tests, it told rightly whether a magnet has a net moment or is an antiferromagnet in 40 of 65, gave a net moment to 25 of the 51 antiferromagnets, and gave moments to all 6 that have no magnetic order. Its competing phases and elements may have used any of our builds. Put on one zero, their energies agreed within 0.13 meV per atom in nine of ten, but about one magnetic run in fifty ended in another state."}, "notes": ["The moments are spins alone, and a site's is that within a sphere whose radius is about 0.4 of its atom's shortest bond.", "The values with spin–orbit coupling rest on a further run, with no atom moved and the spins started along c. All the others leave it out.", "r²SCAN can make the volume of a compound of divalent Eu 5% too small.", "r²SCAN puts europium's filled 4f states too high, so the real gap may be much wider than r²SCAN's.", "With spin–orbit coupling a gap in r²SCAN+rVV10 is usually too narrow, so it needn't be nearer the real one than the gap without."], "caution": "Some of these results are doubtful; see the notes after them.", "structure": {"origin_choice": 2, "cell": {"a": 4.197, "c": 8.772}, "sites": [["Eu", "2c", 0.25, 0.25, 0.1547], ["I", "2c", 0.25, 0.25, 0.6678], ["F", "2a", 0.75, 0.25, 0]], "relaxed_in": "r²SCAN+rVV10", "starting_structure": "a calculated one from the Alexandria database"}, "values": {"magnetic_order": "ferromagnetic", "kind_of_order_is_decided_in_this_method": false, "net_moment_μB_per_formula_unit": 7.0, "magnetisation_T": 1.06, "site_moments_μB": {"Eu": 6.77}, "with_spin_orbit": {"sizes_of_spin_moments_μB": {"Eu": 6.74}, "net_spin_moment_μB_per_formula_unit": 6.98}, "without_it_on_the_same_k_points": {"sizes_of_spin_moments_μB": {"Eu": 6.77}, "net_spin_moment_μB_per_formula_unit": 7.0}, "list_of_orders": [{"order": "spins opposed in all of the Eu–Eu pairs at 4.02 Å, none at 4.20 Å and none at 6.75 Å", "energy_meV_per_magnetic_atom": -0.2}, {"order": "parallel spins", "energy_meV_per_magnetic_atom": 0}, {"order": "spins opposed in all of the Eu–Eu pairs at 4.02 Å, none at 4.20 Å and all at 6.75 Å", "energy_meV_per_magnetic_atom": 0.0}, {"order": "spins opposed in half of the Eu–Eu pairs at 4.02 Å, all at 4.20 Å and half at 6.75 Å", "energy_meV_per_magnetic_atom": 0.2}]}, "ground_state": {"method": "r²SCAN+rVV10", "program": "dft", "energy_above_hull_meV_per_atom": 0}, "notes_on_the_results": {"notes": ["By their coarse meshes of k-points, the list's energies can be several meV off.", "The lowest orders that were compared lie within 1 meV per magnetic atom of each other, so in this method the crystal would order only below about 10 K, if at all, unless other pairs of spins couple more strongly.", "The magnetic order is undecided, since the lowest states are too close to rank with confidence. One of them has opposed spins and no net moment, and the values are for another.", "This is the lowest state found from 11 collinear starts. The list's distances and energies, per Eu, are from rougher runs with fewer k-points, on the structure relaxed from parallel spins. The differences below zero are too small for those runs to tell, and the lowest had no final run. The gap depends on the order: in r²SCAN+rVV10 and on the same k-points, another state, with opposed spins and no net moment, has a gap that is 0.16 eV wider. The list leaves out further states, from +0.4 up."]}}